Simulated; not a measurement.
{"material": "amorphous SiO₂/largely crystalline HfO₂ with an oxide layer of 75% Pa and 25% Ga", "family": "dipole layers between amorphous silica and largely crystalline hafnia", "design": {"dopant": "Pa", "codopant": "Ga", "share": 25}, "added_cations_1e14_per_cm2": {"Ga": 1.81, "Pa": 5.44}, "method": "Learned potentials made this structure. NEP89 quenched the two films, and PET-MAD relaxed them, and then, with every mass set to 25 u, melted the middle of the stack at 5000 K, held it at 3200 K for 4.5 ps, cooled it to 1400 K in 9 ps and then to 100 K, and relaxed it. r²SCAN at 500 eV (PAW, Γ point, dipole correction) then relaxed it for up to 12 steps, towards 0.12 eV/Å. Atoms tagged 0 stayed where the potentials put them, and those tagged 2 moved as one body. The undoped stacks' and crystalline oxides' values were calculated beforehand in the DFT code, with the same PAW files. A threshold shift is the vacuum step of a blank, which is the same stack with a layer of HfO₂, less this stack's.", "check_against_measurements": "This method missed its check: for six elements, differences between mean shifts were 0.32 V off, where 0.25 was allowed and predicting no change gives 0.44. That supports a large change's direction, and not its size. The other quantities are unchecked. No measured shift was compared for Ga. No measured shift was compared for Pa.", "limits": "There is no silicon channel, gate metal or fixed charge, and the layer was put at the interface by hand. The potentials have no explicit long-range electrostatics. PET-MAD's energies favour large dipoles more than r²SCAN's do, so it probably exaggerates differences between layers. The slab's free faces can set its gap. The melt's height is fixed by an assumed volume for each oxide, which the added thickness mostly repeats.", "note": "This is one small glass. Its step scatters from glass to glass by 0.6 to 1.2 V, depending on the layer, so only the mean of many is a prediction. A state's shares are as the DFT code divides it among the atoms, and another division would give other shares.", "zero_of_the_shifts": "The blank only adds HfO₂ to HfO₂, which should shift nothing, yet its vacuum step lies 0.26 ± 0.05 V from that of the stack with no layer, for an unknown cause. So the zero of these shifts is unsure by about that much, and those from the blank were mostly more negative than the measured ones. This layer's mean shift is negative from the blank and positive from the stack with no layer, so the calculation doesn't show which way it moves a threshold.", "threshold_shift_of_all_cells_V": {"mean": -0.136, "standard_error": 0.065, "cells": 128, "mean_from_the_stack_with_no_layer": 0.129}, "r2SCAN": {"vacuum_step_hafnia_less_silica_eV": 0.531, "slab_gap_eV": 2.132, "highest_filled_state_shares": {"O": 0.95, "Si": 0.0, "Hf": 0.04, "Pa": 0.0, "Ga": 0.0}, "lowest_empty_state_shares": {"O": 0.1, "Si": 0.0, "Hf": 0.01, "Pa": 0.89, "Ga": 0.0}, "threshold_shift_V": -2.353, "largest_force_left_eV_per_angstrom": 0.116, "dopants": {"Ga": {"effective_coordination_number": 4.13, "oxygen_bond_angstrom": 1.873, "share_of_its_oxygens_on_Si": 0.11, "share_of_its_oxygens_on_Hf": 0.67}, "Pa": {"effective_coordination_number": 5.19, "oxygen_bond_angstrom": 2.17, "share_of_its_oxygens_on_Si": 0.14, "share_of_its_oxygens_on_Hf": 0.76}}, "Si_O_Si_bridges": 44, "oxygens_on_one_Si": 8, "O_O_bonds": 0}, "structure_from_the_learned_potentials": {"cell_angstrom": [10.5, 10.5, 30.0], "elements": "O O Si O O O O O O Si Si Si Si O O Si O Si O O O Si Si O O Si O O Si O O O O Si O Si Si O O Si O O O O O O O O Si O O O Si O O O O Si Si Si Si O Si Si O O O O O Si O O Hf O O Hf O Hf Hf O O O Hf Hf O O Hf O Hf O Hf O O O Hf O Hf O O O O O Hf O O O O O O O O O O O O O O O O Hf O O Hf Hf O O O Hf O O Hf Hf O O O Hf O O Hf Hf O Hf Hf Hf O O Pa O O O O Pa Pa O O Ga O O O O Pa Ga Pa O O Pa O O O O", "tags": "11001001010010001110111011101010100111100110100101100101011000010011101021212121212121112222221211111221222211121111211111121122221122221221212211111111111111111111111111", "positions_angstrom": [[4.683, 4.658, 15.765], [4.285, 8.336, 10.092], [0.344, 5.976, 6.42], [9.718, 9.804, 5.609], [4.824, 2.192, 10.412], [4.152, 6.838, 8.107], [7.251, 0.693, 5.493], [8.731, 4.213, 11.693], [0.529, 8.757, 7.728], [6.921, 9.992, 11.65], [0.458, 9.596, 9.1], [3.5, 6.407, 6.68], [5.557, 4.938, 11.843], [6.832, 5.11, 6.97], [0.654, 3.058, 8.152], [5.507, 4.121, 6.839], [6.893, 10.333, 10.038], [9.366, 8.261, 11.287], [7.896, 5.574, 9.36], [6.113, 8.684, 8.113], [2.34, 2.157, 9.985], [5.196, 3.653, 9.915], [7.983, 5.485, 10.983], [4.323, 5.068, 6.223], [8.2, 9.082, 12.009], [1.469, 9.332, 11.815], [3.712, 2.478, 16.119], [5.189, 3.599, 8.347], [0.859, 2.099, 9.414], [5.562, 2.706, 5.967], [6.686, 6.112, 11.816], [8.28, 10.356, 7.696], [3.664, 0.192, 11.122], [6.818, 10.139, 8.38], [4.544, 0.043, 5.577], [3.442, 1.777, 11.102], [0.555, 1.068, 13.677], [5.601, 9.142, 12.087], [9.63, 9.029, 9.882], [5.759, 1.071, 6.13], [3.595, 9.379, 7.727], [5.046, 4.415, 13.234], [6.532, 3.933, 10.835], [9.48, 6.137, 7.35], [0.671, 4.594, 12.415], [8.721, 3.647, 7.7], [3.735, 7.748, 5.718], [1.609, 9.272, 10.2], [0.486, 8.895, 6.093], [10.398, 2.536, 10.643], [9.103, 6.684, 11.295], [1.92, 6.02, 6.898], [4.563, 8.34, 8.531], [6.65, 2.254, 14.794], [1.916, 9.595, 5.649], [4.374, 4.879, 10.672], [0.292, 7.362, 5.524], [4.166, 9.221, 11.4], [6.3, 0.695, 14.297], [8.717, 0.44, 6.225], [3.476, 9.358, 6.099], [0.119, 4.393, 5.942], [10.071, 3.192, 6.936], [10.135, 3.476, 11.939], [9.642, 1.796, 6.223], [0.574, 0.648, 8.724], [2.909, 8.714, 12.367], [1.184, 0.341, 12.329], [3.192, 2.452, 12.514], [8.234, 5.179, 7.837], [4.743, 0.289, 14.338], [5.866, 0.78, 7.726], [6.612, 5.967, 22.98], [3.846, 4.494, 18.26], [4.864, 7.081, 22.689], [8.539, 2.931, 14.92], [6.611, 4.594, 24.452], [8.39, 5.226, 20.011], [1.365, 3.304, 24.08], [10.472, 8.437, 17.331], [3.114, 4.594, 24.451], [1.978, 8.71, 19.282], [8.364, 8.554, 24.076], [1.516, 0.616, 19.864], [1.366, 9.809, 22.494], [4.83, 9.0, 16.685], [9.741, 2.473, 17.954], [8.334, 1.39, 18.784], [3.112, 5.967, 22.978], [3.113, 9.844, 24.452], [10.114, 0.721, 22.976], [10.113, 4.597, 24.453], [3.114, 2.154, 24.507], [6.614, 7.403, 24.505], [0.294, 7.532, 19.072], [1.365, 4.558, 22.496], [4.883, 5.008, 20.205], [6.742, 4.529, 18.707], [1.697, 7.508, 14.417], [1.37, 5.755, 18.771], [5.808, 1.303, 17.717], [8.362, 4.559, 22.497], [8.364, 3.303, 24.08], [7.908, 9.41, 17.747], [10.114, 2.155, 24.504], [3.113, 7.403, 24.503], [4.864, 1.832, 22.69], [10.114, 7.406, 24.504], [0.49, 0.792, 18.014], [3.408, 6.991, 16.748], [4.766, 7.447, 14.29], [8.362, 9.808, 22.492], [1.641, 1.742, 14.633], [10.178, 0.624, 20.78], [4.647, 6.792, 19.291], [1.104, 3.182, 17.093], [8.363, 7.083, 22.689], [9.445, 8.526, 20.112], [6.78, 6.379, 16.38], [2.11, 1.349, 16.733], [10.196, 5.946, 20.803], [6.593, 0.724, 20.824], [3.606, 3.373, 14.244], [6.613, 0.718, 22.98], [5.013, 2.943, 19.731], [1.556, 2.61, 19.897], [10.113, 9.847, 24.446], [1.365, 8.554, 24.076], [4.863, 9.805, 22.495], [1.365, 1.835, 22.689], [8.649, 5.954, 16.468], [1.222, 4.467, 20.406], [4.864, 4.556, 22.494], [6.614, 2.153, 24.506], [6.614, 9.844, 24.451], [4.864, 8.551, 24.079], [3.009, 5.339, 20.868], [8.363, 1.834, 22.689], [3.113, 0.718, 22.98], [3.865, 8.306, 18.493], [1.363, 7.083, 22.688], [4.822, 0.96, 19.774], [10.112, 5.969, 22.98], [4.864, 3.302, 24.078], [9.084, 4.864, 14.464], [9.955, 2.327, 13.215], [5.557, 3.388, 17.435], [9.159, 7.518, 15.14], [8.448, 3.827, 16.732], [6.93, 0.69, 12.757], [0.332, 5.762, 16.204], [8.318, 10.228, 20.052], [9.278, 9.544, 16.048], [7.116, 10.227, 15.353], [2.231, 4.706, 14.647], [6.228, 10.04, 17.262], [10.21, 10.339, 14.299], [9.344, 1.556, 16.038], [9.663, 3.756, 19.52], [3.139, 0.784, 18.37], [0.329, 6.138, 14.017], [5.097, 6.454, 15.795], [2.264, 5.03, 16.894], [2.152, 9.961, 15.957], [5.342, 9.584, 19.076], [3.508, 8.902, 14.906], [6.65, 5.784, 20.893], [3.227, 0.598, 20.893], [0.241, 8.334, 12.208], [8.994, 6.335, 18.425]]}, "structure_after_r2SCAN": {"cell_angstrom": [10.5, 10.5, 30.0], "elements": "O O Si O O O O O O Si Si Si Si O O Si O Si O O O Si Si O O Si O O Si O O O O Si O Si Si O O Si O O O O O O O O Si O O O Si O O O O Si Si Si Si O Si Si O O O O O Si O O Hf O O Hf O Hf Hf O O O Hf Hf O O Hf O Hf O Hf O O O Hf O Hf O O O O O Hf O O O O O O O O O O O O O O O O Hf O O Hf Hf O O O Hf O O Hf Hf O O O Hf O O Hf Hf O Hf Hf Hf O O Pa O O O O Pa Pa O O Ga O O O O Pa Ga Pa O O Pa O O O O", "tags": "11001001010010001110111011101010100111100110100101100101011000010011101021212121212121112222221211111221222211121111211111121122221122221221212211111111111111111111111111", "positions_angstrom": [[4.744, 4.583, 15.678], [4.35, 8.311, 10.101], [0.344, 5.976, 6.42], [9.718, 9.804, 5.609], [4.94, 2.238, 10.446], [4.152, 6.838, 8.107], [7.251, 0.693, 5.493], [8.843, 4.168, 11.68], [0.529, 8.757, 7.728], [6.985, 10.013, 11.649], [0.458, 9.596, 9.1], [3.5, 6.407, 6.68], [5.651, 4.911, 11.874], [6.832, 5.11, 6.97], [0.654, 3.058, 8.152], [5.507, 4.121, 6.839], [6.922, 10.338, 10.03], [9.399, 8.22, 11.28], [7.919, 5.583, 9.356], [6.113, 8.684, 8.113], [2.459, 2.181, 9.823], [5.282, 3.691, 9.914], [8.045, 5.42, 10.988], [4.323, 5.068, 6.223], [8.204, 9.015, 11.982], [1.509, 9.322, 11.762], [3.812, 2.467, 16.171], [5.189, 3.599, 8.347], [0.931, 2.092, 9.39], [5.562, 2.706, 5.967], [6.797, 6.059, 11.906], [8.28, 10.356, 7.696], [3.716, 0.21, 10.929], [6.818, 10.139, 8.38], [4.544, 0.043, 5.577], [3.505, 1.797, 10.995], [0.713, 1.044, 13.629], [5.616, 9.242, 12.102], [9.647, 9.03, 9.89], [5.759, 1.071, 6.13], [3.595, 9.379, 7.727], [5.133, 4.232, 13.188], [6.648, 3.966, 10.793], [9.48, 6.137, 7.35], [0.795, 4.619, 12.32], [8.721, 3.647, 7.7], [3.735, 7.748, 5.718], [1.641, 9.232, 10.151], [0.486, 8.895, 6.093], [10.53, 2.5, 10.66], [9.167, 6.644, 11.25], [1.92, 6.02, 6.898], [4.563, 8.34, 8.531], [6.904, 2.295, 14.83], [1.916, 9.595, 5.649], [4.488, 4.922, 10.683], [0.292, 7.362, 5.524], [4.217, 9.279, 11.345], [6.491, 0.762, 14.301], [8.717, 0.44, 6.225], [3.476, 9.358, 6.099], [0.119, 4.393, 5.942], [10.071, 3.192, 6.936], [10.265, 3.466, 11.933], [9.642, 1.796, 6.223], [0.574, 0.648, 8.724], [2.973, 8.799, 12.327], [1.229, 0.346, 12.223], [3.169, 2.424, 12.406], [8.234, 5.179, 7.837], [4.91, 0.439, 14.335], [5.866, 0.78, 7.726], [6.656, 6.046, 22.829], [4.035, 4.534, 18.134], [4.907, 7.16, 22.538], [8.802, 2.929, 15.021], [6.655, 4.673, 24.301], [8.412, 5.206, 19.959], [1.409, 3.383, 23.929], [10.609, 8.327, 17.306], [3.158, 4.674, 24.3], [2.071, 8.679, 19.241], [8.408, 8.633, 23.925], [1.563, 0.303, 19.779], [1.41, 9.888, 22.342], [5.03, 8.946, 16.559], [10.061, 2.394, 18.09], [8.539, 1.249, 18.636], [3.156, 6.046, 22.826], [3.157, 9.923, 24.301], [10.157, 0.8, 22.825], [10.157, 4.676, 24.302], [3.157, 2.233, 24.356], [6.657, 7.483, 24.354], [0.396, 7.398, 19.053], [1.409, 4.637, 22.345], [4.921, 5.012, 20.081], [6.855, 4.476, 18.664], [1.954, 7.429, 14.29], [1.423, 5.576, 18.648], [5.913, 1.257, 17.619], [8.405, 4.638, 22.346], [8.408, 3.382, 23.929], [8.042, 9.304, 17.676], [10.157, 2.235, 24.353], [3.156, 7.482, 24.352], [4.907, 1.911, 22.538], [10.157, 7.486, 24.353], [0.641, 0.553, 17.872], [3.577, 6.972, 16.639], [4.948, 7.363, 14.214], [8.406, 9.887, 22.341], [1.879, 1.647, 14.558], [10.215, 0.604, 20.643], [4.657, 6.841, 19.238], [1.262, 3.079, 16.959], [8.407, 7.162, 22.537], [9.67, 8.57, 20.028], [6.933, 6.177, 16.276], [2.263, 1.226, 16.689], [10.298, 5.944, 20.667], [6.692, 0.763, 20.687], [3.668, 3.206, 14.2], [6.657, 0.797, 22.828], [5.069, 2.89, 19.528], [1.352, 2.455, 19.536], [10.156, 9.926, 24.295], [1.408, 8.633, 23.925], [4.907, 9.884, 22.344], [1.409, 1.914, 22.538], [8.844, 5.963, 16.408], [1.226, 4.333, 20.3], [4.908, 4.635, 22.343], [6.658, 2.233, 24.354], [6.658, 9.924, 24.3], [4.908, 8.63, 23.927], [3.039, 5.235, 20.699], [8.407, 1.914, 22.537], [3.157, 0.797, 22.829], [3.971, 8.336, 18.355], [1.407, 7.163, 22.536], [4.903, 0.909, 19.684], [10.156, 6.048, 22.829], [4.908, 3.382, 23.927], [9.311, 4.862, 14.452], [10.155, 2.335, 13.233], [5.719, 3.336, 17.368], [9.35, 7.557, 15.12], [8.752, 3.826, 16.786], [7.09, 0.716, 12.741], [0.559, 5.783, 16.117], [8.37, 10.166, 19.969], [9.519, 9.571, 16.103], [7.294, 10.256, 15.329], [2.303, 4.578, 14.562], [6.399, 10.007, 17.16], [10.404, 10.312, 14.281], [9.604, 1.499, 16.042], [9.669, 3.703, 19.589], [3.264, 0.523, 18.284], [0.523, 6.118, 13.956], [5.248, 6.345, 15.714], [2.422, 4.947, 16.807], [2.383, 9.845, 15.857], [5.509, 9.545, 18.984], [3.732, 8.836, 14.792], [6.676, 5.856, 20.754], [3.228, 0.745, 20.752], [0.299, 8.306, 12.178], [9.092, 6.313, 18.378]]}, "run_times": ["melt and quench of 2 cells with the learned potential PET-MAD, 64 runs (170 atoms): 2,707 to 6,638 s each on 4 vCPUs (AMD EPYC, Intel Xeon).", "r²SCAN relaxation, 128 runs (170 atoms): 291 to 1,567 s each on 16 vCPUs (AMD EPYC, Intel Xeon).", "HSE06 single point, 4 runs (170 atoms): 476 to 1,054 s each on 16 vCPUs (AMD EPYC, Intel Xeon)."]}